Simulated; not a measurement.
{"formula": "C16H13NO2S", "space_group": "Cc", "property": "Bader charges", "method": {"name": "r²SCAN+rVV10, with Bader's analysis of the density", "program": "our DFT code", "known_error": "In our tests on over 100 crystals, our DFT code's and VASP's mean charges of an element differed by 0.01 e in the median, and by about 0.3 e at most, in perchlorates, where our DFT code's match a calculation with all the electrons."}, "notes": ["Sites are numbered by element in the order of the structure's list, and are given only where an element's atoms differ by 0.05 e or more.", "A Bader charge is not an oxidation state: in a salt it's usually smaller, and in an alloy it also counts how the atoms share the space.", "Our own script averages the atoms' charges, and gives any maximum of the density on a bond between two like atoms of a non-metal or metalloid to those atoms.", "The remaining notes are on the crystal's structure and ground state.", "In a crystal of molecules, the gap in r²SCAN+rVV10 was typically 35 to 45% narrower than by G₀W₀ in our tests."], "values": {"mean_charges_e": {"C": 0.16, "H": 0.07, "O": -1.12, "N": -1.29, "S": 0.11}, "charges_of_unlike_sites_e": {"C1": -0.15, "C2": 0.92, "C3": -0.17, "C4": 0.11, "C5": -0.01, "C6": 0.01, "C7": -0.02, "C8": -0.01, "C9": -0.02, "C10": 0.0, "C11": 0.03, "C12": -0.03, "C13": 0.47, "C14": 0.01, "C15": 0.48, "C16": 0.93, "H1": 0.08, "H2": 0.07, "H3": 0.02, "H4": 0.07, "H5": 0.07, "H6": 0.05, "H7": 0.03, "H8": 0.07, "H9": 0.09, "H10": 0.11, "H11": 0.05, "H12": 0.08, "H13": 0.08}, "mean_basin_volumes_Å3": {"C": 9.7, "H": 6.2, "O": 14.7, "N": 22.1, "S": 26.3}}, "structure": {"cell": {"a": 10.776, "b": 13.148, "c": 8.962, "beta": 95.71}, "sites": [["C", "4a", 0, 0.0189, 0], ["C", "4a", 0.059, 0.3112, 0.33], ["C", "4a", 0.0959, 0.1773, 0.5214], ["C", "4a", 0.1044, 0.2798, 0.4764], ["C", "4a", 0.1431, 0.1493, 0.6657], ["C", "4a", 0.1605, 0.353, 0.576], ["C", "4a", 0.1709, 0.4611, 0.5268], ["C", "4a", 0.2008, 0.2209, 0.7656], ["C", "4a", 0.2077, 0.3223, 0.7182], ["C", "4a", 0.2553, 0.1908, 0.9162], ["C", "4a", 0.2665, 0.2635, 0.0327], ["C", "4a", 0.2992, 0.0918, 0.9448], ["C", "4a", 0.3218, 0.2331, 0.1697], ["C", "4a", 0.354, 0.0614, 0.0858], ["C", "4a", 0.3645, 0.1345, 0.1966], ["C", "4a", 0.4065, 0.2239, 0.4084], ["H", "4a", 0.0866, 0.0543, 0.0468], ["H", "4a", 0.0802, 0.4925, 0.4849], ["H", "4a", 0.2098, 0.4917, 0.1199], ["H", "4a", 0.1357, 0.0712, 0.7018], ["H", "4a", 0.23, 0.3396, 0.0163], ["H", "4a", 0.255, 0.378, 0.7925], ["H", "4a", 0.2305, 0.4663, 0.4351], ["H", "4a", 0.294, 0.0367, 0.8549], ["H", "4a", 0.3539, 0.2192, 0.5059], ["H", "4a", 0.3894, 0.015, 0.6058], ["H", "4a", 0.4418, 0.5008, 0.5885], ["H", "4a", 0.4495, 0.4286, 0.422], ["H", "4a", 0.5009, 0.2524, 0.4388], ["O", "4a", 0.3426, 0.2896, 0.2976], ["O", "4a", 0.4136, 0.125, 0.3418], ["N", "4a", 0.0249, 0.3406, 0.211], ["S", "4a", 0.0273, 0.0912, 0.3888]], "relaxed_in": "r²SCAN+rVV10", "starting_structure": "a measured one from the Crystallography Open Database"}, "ground_state": {"method": "r²SCAN+rVV10", "program": "our DFT code", "energy_above_hull_meV_per_atom": 233, "magnetic_order": "none"}, "notes_on_the_results": {"notes": ["The remaining notes are on the crystal's structure and ground state.", "Its volume ends 7% smaller than in the measured structure from which it began. The calculation leaves out thermal and zero-point expansion."]}, "run_times": {"this_property": ["Our DFT code, r²SCAN+rVV10 single point with Bader charges (66 atoms, 75 k-points): 61 s on 16 vCPUs (Intel Xeon)."]}}